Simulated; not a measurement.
{"formula": "ZnIn3AsTe4", "space_group": "P1", "property": "relaxed structure and formation energy", "method": {"name": "r²SCAN+rVV10", "program": "dft", "known_error": "On compounds with a large volume per atom in our tests, it missed measured formation enthalpies by 0.06 eV per atom and volumes by 1.7% on average. Its competing phases and elements may have used any of our builds. Put on one zero, their energies agreed within 0.13 meV per atom in nine of ten, but about one magnetic run in fifty ended in another state."}, "notes": ["A learned potential took the relaxation's first steps, and DFT finished it. No distortion of lower symmetry was looked for, except any that an order of spins or orbitals brings, so the crystal may be unstable against one.", "The values with spin–orbit coupling rest on a further run, with no atom moved. All the others leave it out.", "The hull is built from a list of measured and predicted phases of these elements, in the same method. Most of those were relaxed by a learned potential and then loosely by DFT, which in a few left the potential's cell as it was.", "A label such as In1 counts that element's sites, in the structure's order.", "The formation energy is relative to hcp Zn, fcc In, grey As and trigonal Te.", "Our list of phases has no other structure of this formula, so none was compared.", "Without spin–orbit coupling, a narrow gap in r²SCAN+rVV10 of a compound of Sb, Te, Hg or Tl can be too wide as well as too narrow.", "With spin–orbit coupling a gap in r²SCAN+rVV10 is usually too narrow, so it needn't be nearer the real one than the gap without."], "structure": {"cell": {"a": 6.144, "b": 7.514, "c": 7.537, "alpha": 80.52, "beta": 65.92, "gamma": 65.89}, "sites": [["Zn", "1a", 0, 0, 0], ["In", "1a", 0.2187, 0.3897, 0.1859], ["In", "1a", 0.6089, 0.192, 0.6133], ["In", "1a", 0.7928, 0.5871, 0.8097], ["As", "1a", 0.6764, 0.2766, 0.9063], ["Te", "1a", 0.085, 0.062, 0.2972], ["Te", "1a", 0.2682, 0.5254, 0.493], ["Te", "1a", 0.4283, 0.8893, 0.685], ["Te", "1a", 0.8185, 0.7157, 0.127]], "relaxed_in": "r²SCAN+rVV10", "before_relaxation": {"source": "a guess, made by putting other elements into another crystal's structure, and relaxing or resizing it with learned potentials", "space_group": "P1", "cell": {"a": 6.175, "b": 7.556, "c": 7.573, "alpha": 80.41, "beta": 65.97, "gamma": 65.92}, "sites": [["Zn", "1a", 0, 0, 0], ["In", "1a", 0.2224, 0.3877, 0.1864], ["In", "1a", 0.6128, 0.1895, 0.6135], ["In", "1a", 0.7962, 0.5852, 0.8099], ["As", "1a", 0.6779, 0.2756, 0.9064], ["Te", "1a", 0.0853, 0.0622, 0.2967], ["Te", "1a", 0.2701, 0.521, 0.4945], ["Te", "1a", 0.4311, 0.8878, 0.688], ["Te", "1a", 0.8248, 0.7126, 0.1253]]}}, "values": {"formation_energy_eV_per_atom": -0.446, "energy_above_hull_meV_per_atom": 1, "cohesive_energy_eV_per_atom": 2.97, "band_gap_eV": 1.12, "gap_is_direct": true, "least_direct_gap_eV": 1.12, "density_g_per_cm3": 5.7, "volume_Å3_per_atom": 32.22, "magnetic_order": "none", "formation_energy_with_spin_orbit_eV_per_atom": -0.442, "band_gap_with_spin_orbit_eV": 0.89, "least_direct_gap_with_spin_orbit_eV": 0.89, "dimensions_of_bonding": 3, "is_polar": true, "nearest_neighbours_Å": {"Zn–As": 2.46, "In–As": 2.62, "Zn–Te": 2.65, "In–Te": 2.8}, "neighbours": {"Zn": "1 As at 2.46 Å and 3 Te (2 at 2.65 and 1 at 2.67 Å) [ZnAsTe₃ tetrahedron, angles 103 to 116°]", "In1, In2 and In3": "1 As at 2.62 Å and 3 Te at 2.80 to 2.84 Å [InAsTe₃ tetrahedron, angles 101 to 119°]", "As": "1 Zn at 2.46 Å and 3 In at 2.62 Å", "Te1, Te3 and Te4": "1 Zn at 2.65 to 2.67 Å and 2 In at 2.80 to 2.82 Å", "Te2": "3 In (2 at 2.83 and 1 at 2.84 Å)"}, "lowest_mixture_of_other_formulas": [{"formula": "ZnIn2Te4", "space_group": "I-4", "share_of_atoms": 0.778, "formation_energy_eV_per_atom": -0.473, "structure_is_from": "the Materials Project"}, {"formula": "InAs", "space_group": "F-43m", "share_of_atoms": 0.222, "formation_energy_eV_per_atom": -0.36, "structure_is_from": "the Materials Project"}], "energy_above_that_mixture_meV_per_atom": 1}, "notes_on_the_results": {"notes": ["Through its 1 As and 3 Te, Zn shares corners with 9 In. Through its 1 As and 3 Te, each In shares corners with 3 Zn and 6 In (In–As/Te–In 100 to 107°).", "The relaxed crystal is itself among the listed phases, one built by analogy with a form of CdIn₃AsTe₄.", "No moments survive from a start with parallel spins.", "The band gap is direct, at Γ."]}, "run_times": {"relaxation_and_ground_state": ["The learned potential PET-MAD, first guess at the structure, which DFT may not use (9 atoms): 12 s on 4 vCPUs (AMD EPYC).", "r²SCAN+rVV10 single point, 2 runs (9 atoms, 36 k-points): 17 s and 34 s (spin-polarised) on 4 vCPUs (AMD EPYC).", "r²SCAN+rVV10 single point (9 atoms, 150 k-points): 29 s on 16 vCPUs (AMD EPYC).", "r²SCAN+rVV10 relaxation (9 atoms, 36 k-points, 5 steps): 14 s on 16 vCPUs (AMD EPYC).", "r²SCAN+rVV10 single point with band energies (9 atoms, 36 k-points, bands at 154 k-points): 24 s on 16 vCPUs (AMD EPYC).", "r²SCAN+rVV10 single point with band energies (9 atoms, 36 k-points, bands at 7 k-points): 21 s on 4 vCPUs (AMD EPYC).", "r²SCAN+rVV10+SOC single point with band energies, 2 runs (9 atoms, 36 k-points): 22 s (bands at 11 k-points) and 26 s (with a search for the band edges over many further k-points) on 16 vCPUs (AMD EPYC).", "Together these used 36 vCPU-minutes."]}}